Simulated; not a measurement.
{"formula": "MgAs4", "space_group": "P4_12_12", "property": "point defect", "of": {"defect": "Si on As's site", "site": ["As", "8b", 0.0692, 0.676, 0.7975]}, "method": {"name": "HSE06 supercell at one k-point, with the atoms held where r²SCAN left them after a search in PBEsol, and corrected for its size", "program": "VASP 6.6.1, with our DFT code for the band gap and the permittivities, and pydefect 0.10.1 for the correction"}, "notes": ["Only the nearest neighbours are listed, so longer bonds may be left out.", "The remaining notes are on the crystal's structure and ground state.", "The gap in r²SCAN is typically 20 to 30% too narrow, by our tests."], "caution": "Some of these results are doubtful; see the notes after them.", "structure": {"cell": {"a": 5.435, "c": 15.895}, "sites": [["Mg", "4a", 0.1974, 0.1974, 0], ["As", "8b", 0.0205, 0.9007, 0.1251], ["As", "8b", 0.0692, 0.676, 0.7975]], "relaxed_in": "r²SCAN", "starting_structure": "a measured one from the Crystallography Open Database"}, "values": {"host_band_gap_eV": 1.47, "stable_charges": [1, 0, -1], "transition_levels": [{"charges": "+1/0", "above_valence_band_eV": 0.26, "below_conduction_band_eV": 1.21}, {"charges": "0/-1", "above_valence_band_eV": 0.33, "below_conduction_band_eV": 1.14}]}, "ground_state": {"method": "r²SCAN", "program": "our DFT code", "energy_above_hull_meV_per_atom": 0, "magnetic_order": "none"}, "notes_on_the_results": {"notes": ["Charges from +1 to −1 were calculated, in a supercell of 80 atoms whose images lie 10.9 Å apart. There, at one mean-value k-point, away from Γ, VASP relaxed ten defect structures with PBEsol, and then, with r²SCAN, the best at each charge that the defect held. A relaxation stops, often at its first step in the second functional, once it is predicted to gain under 4 meV more in the first or 8 meV in the second, and that gain is counted. One that runs out of steps may have up to 50 meV left. The size correction (after Kumagai and Oba) uses a static permittivity of 12.5 to 15.4 by axis. Of two sites it is on the one that is lowest at a charge of −1, by 0.72 eV in PBEsol. Its other charges were started only there, and on another site its levels may differ.", "VASP then ran HSE06 on three of the defect's structures and on the perfect cell, with the atoms held. Those are the states that were stable in r²SCAN or might become so, and the hybrid hasn't tested any other charge. The valence-band top is the perfect cell's highest level, moved by r²SCAN's step from its k-point to the true top, and the gap of 1.5 eV is HSE06's by our DFT code.", "As the Fermi level rises through the gap, the defect's charge goes from +1 to 0, then −1. (+1/0) lies 0.26 eV above the valence-band top and 1.21 eV below the conduction-band bottom. (0/−1) lies 0.33 eV above the valence-band top and 1.14 eV below the conduction-band bottom.", "Counting from the valence-band top, the study from r²SCAN's energies, in the same gap, has (+1/0) at 0.20 eV; (0/−1) at 0.35 eV.", "At a charge of −1, it has 3 As at 2.38 to 2.42 Å and 1 Mg at 2.77 Å, where As had 3 As at 2.42 to 2.47 Å and 1 Mg at 2.96 Å. At a charge of 0, with one unpaired electron and 39% of the atoms' spin on one Si, it has 3 As at 2.34 to 2.39 Å, where As had 3 As at 2.42 to 2.47 Å. At a charge of +1, it has 3 As at 2.28 to 2.34 Å, where As had 3 As at 2.42 to 2.47 Å, and lies 0.8 Å off the site.", "The charge 0 is stable by only 0.04 eV, which is within this method's error, so it may not be stable at all."], "on_the_method": {"known_error": "Only two deep acceptors' levels were checked, which were 0.06 and 0.13 eV deeper than measured."}}, "run_times": {"this_property": ["Our DFT code, r²SCAN single point (20 atoms, 18 k-points): 17 s on 4 vCPUs (Intel Xeon).", "Our DFT code, HSE06 single point with band energies (20 atoms, 36 k-points, bands at 3 k-points): 4.5 min on 16 vCPUs (Intel Xeon).", "Our DFT code, r²SCAN single point with band energies (20 atoms, 36 k-points, bands at 4 k-points): 36 s on 4 vCPUs (Intel Xeon).", "Our DFT code, r²SCAN DFPT Γ-point phonons, permittivity and Born charges with their ground state (20 atoms, 50 k-points, further k-points of its own for the field's response): 3.2 min on 16 vCPUs (AMD EPYC).", "pydefect, finite-size charge corrections, 11 runs: 2 to 3 s each on 4 vCPUs (AMD EPYC), summing to 23 s.", "Its runs, timed or not, include those on the perfect crystal, and the semilocal search for the defect's structures."]}}